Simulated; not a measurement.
{"formula": "Ti5TaO12", "space_group": "C2/m", "property": "lattice thermal conductivity", "of": {"temperature_K": 300}, "method": {"name": "harmonic phonons by finite displacements in r²SCAN+U", "program": "Our DFT code for the forces and phonopy 4.13 for the interpolation, with our own scripts for the force constants and sums", "known_error": "In our tests of r²SCAN, 11 of 136 crystals with a measured structure had an imaginary mode, and in 7 crystals whose lowest mode was at 20i to 73i cm⁻¹, VASP's lay within 9 cm⁻¹ of it."}, "notes": ["r²SCAN can invent an imaginary mode in a magnetic metal: in our test it gave a stable ferromagnet (hcp Co) a large one, in two programs.", "The k-points can move a metal's low modes far: in our tests a denser mesh raised one by half in one metal, and made a large imaginary one real in another.", "The spectrum is that of this magnetic state, and weak moments that the real metal lacks could hide an instability.", "Wavevectors q are in the reciprocal axes of the conventional cell.", "The values leave out spin–orbit coupling.", "The remaining notes are on the crystal's structure and ground state.", "r²SCAN+U can choose the wrong magnetic order, or give one to a crystal that really has none.", "A U can give moments to a compound with one d electron that really has none, as it does the metal SrVO₃, and VO₂, whose ions really pair."], "caution": "Some of these results are doubtful; see the notes after them.", "structure": {"cell": {"a": 8.862, "b": 6.589, "c": 7.2, "beta": 113.13}, "sites": [["Ti", "2a", 0, 0, 0], ["Ti", "4i", 0.3377, 0, 0.328], ["Ti", "4i", 0.3432, 0, 0.8423], ["Ta", "2c", 0, 0, 0.5], ["O", "4g", 0, 0.2956, 0], ["O", "4i", 0.1025, 0, 0.2969], ["O", "4i", 0.2327, 0, 0.0382], ["O", "4i", 0.4357, 0, 0.6301], ["O", "8j", 0.1645, 0.1989, 0.6646]], "relaxed_in": "r²SCAN+U (U = 1.4 eV on Ti)", "starting_structure": "a guess, made by putting other elements into another crystal's structure, and relaxing or resizing it with learned potentials"}, "values": {"conductivity_W_per_m_K": null}, "ground_state": {"method": "r²SCAN+U", "program": "our DFT code", "energy_above_hull_meV_per_atom": 10, "magnetic_order": "ferromagnetic", "kind_of_order_is_decided_in_this_method": false}, "notes_on_the_results": {"notes": ["No conductivity was calculated, since the Boltzmann equation needs every phonon to be real.", "With so small a gap the electrons are smeared by 0.15 eV, as a metal's are, which can put some of them across it.", "There are imaginary modes at 6 of the 6 wavevectors that were calculated. The lowest calculated mode is 410i cm⁻¹ at q = (1/2, 1/2, 1/2). It has 85% of its kinetic energy on O and 14% on Ti. O moves furthest. So the crystal, as calculated, would distort at 0 K.", "The remaining notes are on the crystal's structure and ground state.", "The magnetic order is undecided, since the lowest states are too close to rank with confidence.", "The gap depends on the order: in r²SCAN+U and on the same k-points, another state, with opposed spins and no net moment, has a gap that is 0.09 eV wider."]}, "run_times": {"this_property": ["Our DFT code, r²SCAN+U single point, 152 runs (spin-polarised): from 22 s (18 atoms, 256 k-points) to 3.5 min (36 atoms, 128 k-points) on 16 vCPUs, summing to 4.8 h.", "phonopy, phonon spectrum and thermal properties from given force constants (18 atoms): 2 s on 4 vCPUs (Intel Xeon).", "phonopy, phonon density of states from given force constants (18 atoms): 1 s on 4 vCPUs (Intel Xeon).", "Together these used 77 vCPU-hours."]}}